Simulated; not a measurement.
{"formula": "HgBeTe2", "space_group": "Pna2_1", "property": "phonon spectrum", "method": {"name": "harmonic phonons by finite displacements in r²SCAN+rVV10", "program": "The DFT code for the forces and phonopy 4.13 for the interpolation, with our own scripts for the force constants and sums", "known_error": "In our tests of r²SCAN on insulators without moments, the highest optical frequency at Γ, without any longitudinal shift, was typically 1.3% from the measured one (91 crystals) and the entropy at 298 K 1.2% (62), with nine in ten within about 6 and 4%, but one soft polar mode was 30% too low."}, "notes": ["The force constants are from frozen waves at 8 distinct wavevectors, on a superlattice that is at least 14 Å across.", "The LO–TO splitting is from Born charges and ε∞ found by perturbation theory with r²SCAN.", "The optical frequencies at Γ are without the shift of the longitudinal modes.", "The sums over the modes are given whether or not the crystal survives to each temperature, and leave out anharmonicity and thermal expansion.", "An instability between the calculated wavevectors could be missed, as could a weak one to a uniform strain.", "The Debye temperature is that of a Debye spectrum with the same mean frequency, and can lie far from the usual one, which rests on the sound waves.", "The dispersion's lines are in the reciprocal axes of the conventional cell, and run from Γ up to the wave that doubles the primitive cell. A point with * is interpolated, which is least sure for the lowest branches, and can make a real mode imaginary. At ζ = 0 the longitudinal modes have their shift for that direction.", "Wavevectors q are in the reciprocal axes of the conventional cell.", "The values leave out spin–orbit coupling.", "The remaining notes are on the crystal's structure and ground state.", "The gap in r²SCAN+rVV10 is typically 20 to 30% too narrow, by our tests.", "With spin–orbit coupling a gap in r²SCAN+rVV10 is usually too narrow, so it needn't be nearer the real one than the gap without."], "structure": {"cell": {"a": 7.326, "b": 8.576, "c": 7.052}, "sites": [["Hg", "4a", 0.0863, 0.1244, 0], ["Be", "4a", 0.0735, 0.6259, 0.0058], ["Te", "4a", 0.0599, 0.6013, 0.6588], ["Te", "4a", 0.1067, 0.1481, 0.6034]], "relaxed_in": "r²SCAN+rVV10", "starting_structure": "a calculated one from the Alexandria database"}, "values": {"has_imaginary_modes": false, "highest_frequency_cm-1": 467, "optical_frequencies_at_gamma_cm-1": [28, 28, 29, 31, 40, 40, 47, 48, 48, 63, 70, 80, 81, 86, 103, 104, 119, 121, 123, 124, 129, 130, 131, 133, 136, 139, 139, 142, 142, 143, 144, 150, 153, 402, 415, 415, 417, 426, 427, 432, 432, 434, 452, 454, 459], "highest_longitudinal_frequency_at_gamma_cm-1": 465, "frequencies_at_zone_boundary_cm-1": {"q = (1/2, 0, 0)": [25, 25, 27, 27, 33, 33, 37, 37, 43, 43, 47, 47, 77, 77, 81, 81, 89, 89, 113, 113, 122, 122, 127, 127, 129, 129, 132, 132, 137, 137, 138, 138, 146, 146, 153, 153, 405, 405, 420, 420, 427, 427, 434, 434, 443, 443, 467, 467], "q = (0, 1/2, 0)": [27, 27, 29, 29, 37, 37, 40, 40, 47, 47, 54, 54, 74, 74, 80, 80, 86, 86, 113, 113, 121, 121, 124, 124, 131, 131, 135, 135, 139, 139, 144, 144, 146, 146, 151, 151, 408, 408, 414, 414, 423, 423, 432, 432, 437, 437, 462, 462], "q = (0, 0, 1/2)": [27, 27, 27, 27, 31, 31, 35, 35, 46, 46, 48, 48, 74, 74, 77, 77, 97, 97, 115, 115, 122, 122, 130, 130, 130, 130, 134, 134, 137, 137, 138, 138, 145, 145, 150, 150, 408, 408, 417, 417, 431, 431, 446, 446, 453, 453, 456, 456], "q = (1/2, 0, 1/2)": [28, 28, 28, 28, 37, 37, 37, 37, 46, 46, 46, 46, 80, 80, 80, 80, 107, 107, 107, 107, 123, 123, 123, 123, 129, 129, 129, 129, 138, 138, 138, 138, 147, 147, 147, 147, 407, 407, 407, 407, 441, 441, 441, 441, 459, 459, 459, 459], "q = (0, 1/2, 1/2)": [29, 29, 33, 33, 35, 35, 43, 43, 47, 47, 52, 52, 77, 77, 85, 85, 99, 99, 106, 106, 120, 120, 121, 121, 134, 134, 136, 136, 140, 140, 143, 143, 146, 146, 147, 147, 407, 407, 416, 416, 430, 430, 437, 437, 446, 446, 456, 456], "q = (1/2, 1/2, 0)": [30, 30, 32, 32, 36, 36, 40, 40, 46, 46, 52, 52, 78, 78, 82, 82, 99, 99, 104, 104, 118, 118, 125, 125, 125, 125, 133, 133, 142, 142, 145, 145, 147, 147, 148, 148, 405, 405, 419, 419, 428, 428, 429, 429, 439, 439, 462, 462], "q = (1/2, 1/2, 1/2)": [31, 31, 32, 32, 38, 38, 42, 42, 49, 49, 52, 52, 80, 80, 82, 82, 109, 109, 112, 112, 119, 119, 119, 119, 129, 129, 129, 129, 139, 139, 140, 140, 147, 147, 148, 148, 404, 404, 412, 412, 436, 436, 439, 439, 449, 449, 460, 460]}, "dispersion_cm-1": {"(ζ, 0, 0)": {"ζ = 0": [0, 0, 0, 28, 28, 29, 31, 40, 40, 47, 48, 48, 70, 71, 80, 81, 86, 103, 104, 119, 121, 123, 124, 129, 130, 132, 133, 136, 139, 142, 142, 142, 143, 143, 150, 153, 402, 415, 417, 419, 426, 427, 432, 432, 441, 452, 454, 465], "ζ = 1/4*": [17, 18, 28, 28, 31, 34, 36, 36, 40, 45, 47, 47, 69, 74, 79, 79, 85, 103, 109, 116, 122, 123, 126, 127, 129, 130, 131, 134, 136, 137, 141, 144, 146, 146, 150, 154, 400, 414, 420, 420, 426, 427, 433, 433, 440, 448, 461, 466], "ζ = 1/2": [25, 25, 27, 27, 33, 33, 37, 37, 43, 43, 47, 47, 77, 77, 81, 81, 89, 89, 113, 113, 122, 122, 127, 127, 129, 129, 132, 132, 137, 137, 138, 138, 146, 146, 153, 153, 405, 405, 420, 420, 427, 427, 434, 434, 443, 443, 467, 467]}, "(0, ζ, 0)": {"ζ = 0": [0, 0, 0, 28, 28, 29, 31, 40, 41, 47, 48, 48, 63, 70, 81, 86, 86, 103, 104, 119, 123, 123, 124, 129, 131, 133, 133, 136, 139, 140, 142, 142, 143, 144, 150, 153, 402, 415, 415, 417, 426, 427, 432, 434, 435, 452, 459, 464], "ζ = 1/4*": [16, 16, 29, 31, 32, 35, 36, 41, 42, 43, 47, 51, 67, 72, 80, 85, 86, 94, 111, 117, 118, 123, 126, 127, 130, 132, 134, 135, 139, 141, 142, 143, 144, 146, 151, 152, 403, 414, 415, 416, 423, 426, 431, 433, 435, 446, 460, 463], "ζ = 1/2": [27, 27, 29, 29, 37, 37, 40, 40, 47, 47, 54, 54, 74, 74, 80, 80, 86, 86, 113, 113, 121, 121, 124, 124, 131, 131, 135, 135, 139, 139, 144, 144, 146, 146, 151, 151, 408, 408, 414, 414, 423, 423, 432, 432, 437, 437, 462, 462]}, "(0, 0, ζ)": {"ζ = 0": [0, 0, 0, 28, 28, 29, 32, 40, 40, 47, 48, 48, 63, 73, 80, 86, 86, 103, 104, 119, 121, 123, 124, 129, 130, 131, 133, 136, 139, 139, 142, 143, 143, 146, 150, 153, 402, 415, 415, 417, 427, 429, 432, 434, 446, 452, 454, 459], "ζ = 1/4*": [18, 18, 27, 28, 31, 31, 37, 38, 42, 44, 47, 47, 67, 72, 78, 80, 84, 108, 109, 122, 123, 123, 123, 127, 129, 130, 134, 136, 137, 137, 141, 144, 144, 145, 150, 151, 404, 412, 415, 418, 428, 434, 437, 438, 450, 454, 454, 458], "ζ = 1/2": [27, 27, 27, 27, 31, 31, 35, 35, 46, 46, 48, 48, 74, 74, 77, 77, 97, 97, 115, 115, 122, 122, 130, 130, 130, 130, 134, 134, 137, 137, 138, 138, 145, 145, 150, 150, 408, 408, 417, 417, 431, 431, 446, 446, 453, 453, 456, 456]}}, "density_of_states": {"bin_width_cm-1": 25, "percent_of_modes": [1, 22, 4, 9, 12, 25, 2, 0, 0, 0, 0, 0, 0, 0, 0, 0, 9, 11, 5]}, "mean_frequency_cm-1": 178, "mean_frequency_by_element_cm-1": {"Hg": 63, "Be": 419, "Te": 115}, "debye_temperature_of_the_mean_frequency_K": 341, "widest_gap_cm-1": 246, "branch_groups": [{"branches": 12, "range_cm-1": [0, 56], "kinetic_energy_percent": {"Hg": 70, "Te": 29}}, {"branches": 24, "range_cm-1": [63, 154], "kinetic_energy_percent": {"Te": 84, "Hg": 15}}, {"branches": 12, "range_cm-1": [400, 467], "kinetic_energy_percent": {"Be": 96}}], "zero_point_energy_meV_per_atom": 33.1, "vibrational_free_energy_meV_per_atom": {"50 K": 31, "100 K": 24, "200 K": -1, "298 K": -37, "600 K": -189, "1000 K": -449}, "vibrational_entropy_J_per_K_mol_atoms": {"50 K": 8.4, "100 K": 17.8, "200 K": 30.7, "298 K": 39.5, "600 K": 56.0, "1000 K": 68.5}, "isochoric_heat_capacity_J_per_K_mol_atoms": {"50 K": 10.8, "100 K": 16.3, "200 K": 20.8, "298 K": 22.7, "600 K": 24.3, "1000 K": 24.7}, "isochoric_specific_heat_at_298_K_J_per_g_K": 0.196, "mean_on_site_force_constant_N_per_m": {"Hg": 68, "Be": 96, "Te": 124}, "rms_displacement_along_one_axis_at_298_K_Å": {"Hg": 0.149, "Be": 0.116, "Te": 0.107}, "rms_displacement_along_one_axis_at_0_K_Å": {"Hg": 0.043, "Be": 0.072, "Te": 0.039}, "rms_displacement_by_axis_at_298_K_Å": {"Hg": {"a": 0.154, "b": 0.149, "c": 0.143}, "Be": {"a": 0.117, "b": 0.117, "c": 0.115}, "Te": {"a": 0.11, "b": 0.107, "c": 0.104}}}, "ground_state": {"method": "r²SCAN+rVV10", "program": "dft", "energy_above_hull_meV_per_atom": 14, "magnetic_order": "none"}, "notes_on_the_results": {"notes": ["The zone's boundary is listed only where a wave doubles the cell. The softest mode there has 66% of its kinetic energy on Hg and 33% on Te. Hg moves furthest."]}, "run_times": {"this_property": ["r²SCAN+rVV10 single point (16 atoms, 64 k-points): 41 s on 4 vCPUs (AMD EPYC).", "r²SCAN+rVV10 single point, 108 runs: from 14 s (16 atoms, 64 k-points) to 49 s (32 atoms, 32 k-points) on 16 vCPUs (AMD EPYC), summing to 58 min.", "r²SCAN DFPT permittivity and Born charges with their ground state (16 atoms, 54 k-points, further k-points of its own for the field's response): 2.5 min on 16 vCPUs (AMD EPYC).", "phonopy, phonon spectrum and thermal properties from given force constants (16 atoms): 3 s on 4 vCPUs (AMD EPYC).", "phonopy, phonon density of states from given force constants (16 atoms): 2 s on 4 vCPUs (AMD EPYC).", "phonopy, phonon dispersion from given force constants (16 atoms): 2 s on 4 vCPUs (AMD EPYC).", "Together these used 16 vCPU-hours."]}}